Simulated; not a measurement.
{"formula": "MnF2", "space_group": "Pnma", "property": "band gap", "method": {"name": "HSE06, without phonons or spin–orbit coupling", "program": "dft", "known_error": "We have no test on such salts of divalent manganese, and in our tests on ten ionic halides without moments, to which it gave 4 to 6 eV, HSE06 was 1.1 to 2.6 eV narrower than the measured band gap."}, "notes": ["Excitations within a partly filled d shell can absorb light far below this gap.", "Coordinates of k are in the reciprocal axes of the conventional cell.", "The remaining notes are on the crystal's structure and ground state.", "r²SCAN+U can choose the wrong magnetic order, or give one to a crystal that really has none."], "caution": "The crystal's structure or ground state is in some doubt; see the notes after the results.", "values": {"band_gap_eV": 5.45, "gap_type": "direct", "valence_top_at": "Γ", "conduction_bottom_at": "Γ", "least_direct_gap_eV": 5.45, "sizes_of_the_largest_moments_within_atomic_spheres_μB": {"Mn": 4.33}}, "measured": ["Measured on MnF2 (rutile, P42/mnm): band gap 9.0 eV.", "Measured on MnF2 (P42/mnm): ordered moment 5.12 μB (for Mn, neutron powder diffraction).", "Measured on MnF2 (rutile, P42/mnm): ordered moment 5 μB (for Mn)."], "structure": {"cell": {"a": 5.573, "b": 3.464, "c": 6.693}, "sites": [["Mn", "4c", 0.2439, 0.25, 0.1008], ["F", "4c", 0.1376, 0.25, 0.415], ["F", "4c", 0.5077, 0.25, 0.6551]], "relaxed_in": "r²SCAN+U (U = 1.7 eV on Mn)", "starting_structure": "a calculated one from the Materials Cloud three-dimensional crystals database, as copied in the data set Massive Atomic Diversity"}, "ground_state": {"method": "r²SCAN+U", "program": "dft", "energy_above_hull_meV_per_atom": 57, "band_gap_eV": 4.33, "magnetic_order": "antiferromagnetic"}, "notes_on_the_results": {"notes": ["The valence bands are as high at the zone-boundary point k = (0, 0, 0.5), to within 0.01 eV.", "The remaining notes are on the crystal's structure and ground state.", "The crystal lies 57 meV per atom above another structure of this formula, a measured one (COD 9007535) in space group P4_2/mnm."]}, "run_times": {"this_property": ["HSE06 single point with band energies (12 atoms, 54 k-points, bands at 6 k-points, spin-polarised): 34 s on 16 vCPUs (AMD EPYC)."]}}